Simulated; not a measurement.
{"formula": "YNiC", "space_group": "P4_2/mmc", "property": "plasma frequency and Fermi velocity", "method": {"name": "r²SCAN", "program": "The DFT code and BoltzTraP2 26.3.1", "known_error": "In our tests on 28 metals, its plasma frequencies missed the measured ones by 13% in the median and were mostly too high, most of all in the magnets Fe and FeSn, at 1.7 and 2.6 times the measured."}, "notes": ["BoltzTraP2 interpolated the bands from 500 irreducible k-points. The sums over the Fermi surface are at 300 K, without spin–orbit coupling. The plasma frequency is Drude's, unscreened. All electrons are taken to have one mean free path λ, which isn't calculated. Correlations that make electrons heavier are left out."], "values": {"plasma_frequency_eV": 3.65, "rms_fermi_velocity_1e5_m_per_s": 4.61, "resistivity_times_mean_free_path_1e-16_ohm_m2": 17.9, "lowest_plasma_frequency_eV": 1.11, "highest_plasma_frequency_eV": 4.4, "resistivity_times_mean_free_path_along_best_axis_1e-16_ohm_m2": 12.4, "resistivity_times_mean_free_path_along_worst_axis_1e-16_ohm_m2": 150}, "structure": {"cell": {"a": 3.612, "c": 6.947}, "sites": [["Y", "2e", 0, 0, 0.25], ["Ni", "2b", 0.5, 0.5, 0], ["C", "2c", 0, 0.5, 0]], "relaxed_in": "r²SCAN", "starting_structure": "a calculated one, made by putting other elements into a structure from the Materials Project or the Crystallography Open Database and relaxing it with the learned potential PET-OMat"}, "ground_state": {"method": "r²SCAN", "program": "dft", "energy_above_hull_meV_per_atom": 0, "magnetic_order": "none"}, "notes_on_the_results": {"notes": ["The plasma frequency is 4.40 eV in the ab plane and 1.11 along c, with a root mean square of 3.65. On their own k-mesh, these sums have 0.36 states per eV and atom at the Fermi level.", "The resistivity times λ is 12.4 × 10⁻¹⁶ Ω m² in the ab plane and 150 along c, with a harmonic mean of 17.9."]}, "run_times": {"this_property": ["r²SCAN single point with band energies, 4 runs (6 atoms, 486 k-points): from 12 s (bands at 90 k-points) to 16 s (bands at 216 k-points) on 4 vCPUs (AMD EPYC), summing to 55 s.", "r²SCAN single point with band energies (6 atoms, 486 k-points, bands at 500 k-points): 26 s on 16 vCPUs (AMD EPYC).", "BoltzTraP2, band interpolation and Boltzmann transport, 3 runs (6 atoms, 4 bands): from 4 s (90 irreducible k-points) to 6 s (500 irreducible k-points) on 4 vCPUs (AMD EPYC), summing to 14 s.", "Together these used 12 vCPU-minutes."]}}